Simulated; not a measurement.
{"formula": "Ta3Nb4Sn", "space_group": "P4/mmm", "property": "optical response and colour of a metal", "method": {"name": "r²SCAN", "program": "dft", "known_error": "In our tests on 21 metals, its reflectance near 633 nm missed the measured one by 4 percentage points in the median, but by 19 to 28 in copper, TiN and AuAl₂, and in an earlier test by 38 in VN."}, "notes": ["The spectrum is that of independent particles, without local fields or spin–orbit coupling. The free electrons' damping isn't calculated, but taken as 0.1 eV. The transitions between bands are smeared by 0.1 eV, and their lifetimes, which would smooth peaks and dips, are left out.", "A reflectance is a flat surface's at normal incidence, and the colour is that of its mirror reflection in daylight. They and ε are means over polarisations. The film is free-standing and has that mean ε, and the sunlight is AM1.5G. The sphere is far smaller than the wavelength, and a value for a range is a mean over photon energy. The dip is the lowest clear local minimum from 390 to 750 nm, and its place is only rough.", "The lowest plasmon is taken as the first energy at which ε₁ rises through zero with an ε₂ under 2, or under 5 if that zero is sharp. The strongest peak of energy loss can lie far higher. Over 8 eV ε₁ often grazes zero, so the plasmon can be many eV wide, and another zero could have counted. Its energy hasn't been tested against measurement."], "values": {"unscreened_plasma_energy_of_free_electrons_eV": 4.62, "least_unscreened_plasma_energy_over_polarisations_eV": 4.5, "polarisation_of_plasmon_and_onset": "none, as they are those of the mean ε", "lowest_plasmon_eV": 20.47, "interband_onset_eV": null, "reflectance_percent": {"450 nm": 46, "550 nm": 53, "633 nm": 58, "650 nm": 59}, "permittivity_at_633_nm": {"ε1": -4.1, "ε2": 20}, "dip_in_reflectance": {"wavelength_nm": 460, "reflectance_percent": 46}, "interband_ε2": {"0.5 eV": 75, "0.75 eV": 50, "1 eV": 52, "1.25 eV": 41, "1.5 eV": 32, "2 eV": 19, "3 eV": 17, "5 eV": 15}, "plasmonic_quality_−ε1/ε2_at_633_nm": 0.21, "colour_CIELAB": {"L*": 78, "a*": 2, "b*": 7, "C*": 7}, "sunlight_absorbed_by_an_opaque_piece_percent": 39, "daylight_through_a_10_nm_film_percent": 25, "width_of_hyperbolic_range_eV": 0.0, "absorption_of_a_small_sphere_in_water_um2_per_um3": {"400 to 700 nm": 14, "700 to 1350 nm": 4.0}, "mean_interband_ε2_from_800_to_2500_nm": 48}, "structure": {"cell": {"a": 4.722, "c": 6.62}, "sites": [["Ta", "1a", 0, 0, 0], ["Ta", "1b", 0, 0, 0.5], ["Ta", "1c", 0.5, 0.5, 0], ["Nb", "4i", 0, 0.5, 0.239], ["Sn", "1d", 0.5, 0.5, 0.5]], "relaxed_in": "r²SCAN", "starting_structure": "a calculated one from the Alexandria database"}, "ground_state": {"method": "r²SCAN", "program": "dft", "energy_above_hull_meV_per_atom": 93, "magnetic_order": "none"}, "notes_on_the_results": {"notes": ["The free electrons' plasma energy is 4.62 eV (4.5 across c and 4.8 along c). The mean ε₁ first rises through zero at 2.36 eV, but with an ε₂ of 16 that is too damped to count as a plasmon. The lowest zero that is sharp, or has little loss, is the plasmon at 20.47 eV.", "The mean ε₂ of the transitions between bands is already over 1 at 0.3 eV, the lowest energy that is looked at, so no onset is given. A clear window, in which it stays under 1 just above the plasmon, is looked for only where the plasmon lies under 5 eV.", "At 633 nm, depending on the polarisation, it reflects 55% across c and 63% along c, a contrast of 8 points.", "The absorption of a small sphere of it in water has no strong, clear peak between 0.5 and 5 eV, but rises to 35 μm² per μm³ by 5 eV. The sphere's plasmon needs ε₁ near −3.5 and a small ε₂.", "From 2.07 eV to 2.47 eV, ε₁ is negative for one polarisation and positive for another, and that is the widest of several such stretches. But to count as hyperbolic it has to be larger in size than ε₂ in both, and no such range is 0.05 eV wide. Within that stretch it comes nearest at 2.42 eV, where ε is 1.4 + 17i across c and −1.2 + 12i along c."]}, "run_times": {"this_property": ["r²SCAN single point with independent-particle optics (8 atoms, 392 k-points, 196-point k-mesh for the optics, 133 bands, k·p interpolation between the k-points): 50 s on 4 vCPUs (Intel Xeon)."]}}